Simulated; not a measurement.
{"formula": "Gd3CI3", "space_group": "P2_1/m", "property": "surface energy and band edges", "of": {"face": "(0 0 1)", "termination": "2 I, with Gd at 0.66 Å beneath it as cut"}, "method": {"name": "r²SCAN+rVV10 on a slab, with HSE06 for the band edges that are marked so", "program": "dft", "known_error": "Magnets with a gap are untested, and on ten faces of other crystals ionisation energies were on average 0.8 eV too low in r²SCAN and 0.4 eV off in HSE06, and up to 1.7 and 1.1 too low."}, "notes": ["The slab was started in the crystal's magnetic order, and no other was tried at the face.", "The moments are sizes, for each element's outermost atoms, however deep those lie. Each is within a sphere whose radius is about 0.4 of its atom's shortest bond, so a change in that bond at the face changes the value by that alone.", "The cut breaks 5.9 Gd–I (3.57 Å) bonds per nm², for the two new faces together.", "The slab's atoms weren't shaken in DFT, so any distortion that orders the orbitals at the face may have been missed. In our tests with a U on six faces whose ions have a choice of orbitals, shaking lowered two surface energies, by 12 and 23%.", "The slab is bare and stoichiometric. A learned potential (PET-OMat, with Tb for Gd) chose its cut and starting positions, from which r²SCAN+rVV10 relaxed it, with its middle held. A reconstruction may have been missed.", "The values leave out spin–orbit coupling.", "The remaining notes are on the crystal's structure and ground state.", "r²SCAN+rVV10 can choose the wrong magnetic order, or give one to a crystal that really has none."], "caution": "The crystal's structure or ground state is in some doubt; see the notes after the results.", "values": {"surface_energy_J_per_m2": 0.2, "ionisation_energy_eV": 3.36, "electron_affinity_eV": 3.16, "ionisation_energy_hse06_eV": 3.27, "electron_affinity_hse06_eV": 3.03, "gap_at_face_eV": 0.2, "tensile_surface_stress_averaged_over_directions_N_per_m": 0.1, "outer_atoms_move_out_from_slab_middle_A": {"I": 0.05}, "moment_within_spheres_of_topmost_atoms_μB": {"Gd": 7.02}, "their_moment_within_spheres_in_the_crystal_μB": {"Gd": 7.04}}, "structure": {"cell": {"a": 8.653, "b": 3.926, "c": 11.819, "beta": 92.12}, "sites": [["Gd", "2e", 0.0837, 0.25, 0.4009], ["Gd", "2e", 0.1138, 0.25, 0.8206], ["Gd", "2e", 0.7034, 0.25, 0.3826], ["C", "2e", 0.1173, 0.25, 0.6173], ["I", "2e", 0.1481, 0.25, 0.1225], ["I", "2e", 0.6157, 0.25, 0.6345], ["I", "2e", 0.6173, 0.25, 0.1238]], "relaxed_in": "r²SCAN+rVV10", "starting_structure": "a calculated one from the Materials Project", "slab": {"atoms": 28, "thickness_A": 23.6, "surface_cell": {"a": 3.93, "b": 8.65, "gamma": 90.0}}}, "ground_state": {"method": "r²SCAN+rVV10", "program": "dft", "energy_above_hull_meV_per_atom": 0, "magnetic_order": "antiferromagnetic"}, "notes_on_the_results": {"notes": ["The remaining notes are on the crystal's structure and ground state.", "Learned potentials relaxed some other structures of this formula and put them higher, and DFT didn't calculate them, so one may still be lower.", "In r²SCAN+rVV10, a gap as narrow as this crystal's is often half the real one, or less."]}, "run_times": {"this_property": ["The learned potential PET-OMat, first guess at the structure, which DFT may not use (14 atoms): 9 s on 4 vCPUs (Intel Xeon).", "The learned potential PET-OMat, screening and relaxations of candidate slabs, 3 runs (at most 96 atoms): from 59 s (1 face) to 4.3 min (13 faces) on 16 vCPUs (AMD EPYC), summing to 6.8 min.", "r²SCAN+rVV10 relaxation in a fixed cell, 6 runs (spin-polarised, cell with vacuum): from 38 s (28 atoms, 18 k-points, 5 steps) to 6.8 min (42 atoms, 12 k-points, 6 steps) on 16 vCPUs, summing to 22 min.", "r²SCAN+rVV10 single point, 11 runs (spin-polarised): from 16 s (14 atoms, 80 k-points) to 4.9 min (42 atoms, 24 k-points, cell with vacuum) on 16 vCPUs, summing to 17 min.", "r²SCAN+rVV10 single point (14 atoms, 10 k-points, spin-polarised, cell with vacuum): 56 s on 4 vCPUs (Intel Xeon).", "r²SCAN+rVV10 single point with band energies, 4 runs (spin-polarised): from 18 s (14 atoms, 48 k-points, bands at 1 k-point) to 8.3 min (42 atoms, 24 k-points, bands at 21 k-points, cell with vacuum) on 16 vCPUs (Intel Xeon), summing to 17 min.", "r²SCAN+rVV10 single point with band energies (14 atoms, 24 k-points, bands at 1 k-point, spin-polarised): 59 s on 4 vCPUs (Intel Xeon).", "HSE06 single point with band energies, 7 runs (14 atoms, 24 k-points, spin-polarised): from 82 s (bands at 8 k-points) to 4.6 min (bands at 21 k-points) on 16 vCPUs, summing to 26 min.", "PBEsol+U single point, 2 runs (14 atoms, 6 k-points, spin-polarised): 15 to 16 s each on 4 vCPUs (AMD EPYC).", "PBEsol+U search for the lowest filling of the orbitals (14 atoms, 6 k-points, spin-polarised, light settings): 75 s on 4 vCPUs (AMD EPYC).", "HSE06 single point, 3 runs (10 k-points, spin-polarised, cell with vacuum): from 3.5 min (14 atoms) to 17 min (28 atoms) on 16 vCPUs (Intel Xeon), summing to 35 min.", "Together these used 33 vCPU-hours.", "These runs were for 3 cuts of its faces together."]}}